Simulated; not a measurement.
{"formula": "Cd5OS4", "space_group": "I-4m2", "property": "band gap under pressure", "method": {"name": "r²SCAN, from cells of slightly less and more volume with the shape and atoms relaxed, at 0 K", "program": "dft", "known_error": "In our tests of r²SCAN on nine mostly stiff crystals without moments, the gap's dE/d ln V was on average 1.0 eV from the measured one and its dE/dP 7 meV per GPa, though a soft crystal's error per GPa can be many times that."}, "notes": ["The remaining notes are on the crystal's structure and ground state.", "The gap of an oxide of Zn, Cd, In or tetravalent Sn in r²SCAN is often half the real one."], "values": {"gap_slope_with_pressure_meV_per_GPa": 42.6, "gap_slope_with_log_volume_eV": -2.82, "least_direct_gap_slope_with_log_volume_eV": -2.82, "hydrostatic_bulk_modulus_GPa": 66.1}, "structure": {"cell": {"a": 4.093, "c": 27.639}, "sites": [["Cd", "2a", 0, 0, 0], ["Cd", "4e", 0, 0, 0.2165], ["Cd", "4e", 0, 0, 0.3913], ["O", "2c", 0, 0.5, 0.25], ["S", "4f", 0, 0.5, 0.0543], ["S", "4f", 0, 0.5, 0.6627]], "relaxed_in": "r²SCAN", "starting_structure": "a calculated one, made by putting other elements into a structure from the Materials Project or the Crystallography Open Database and relaxing it with the learned potential PET-OMat"}, "ground_state": {"method": "r²SCAN", "program": "dft", "energy_above_hull_meV_per_atom": 48, "band_gap_eV": 1.17, "magnetic_order": "none"}, "notes_on_the_results": {"notes": ["With 2% less and more volume (steps of 0.02 in ln V), and the shape and atoms relaxed, the pressure changes by +1.37 and −1.27 GPa, which is a bulk modulus of 66.1 GPa. Each 1% of volume changes a by 0.18% and c by 0.63%.", "The r²SCAN gap changes by +54 meV when squeezed and by −59 meV when stretched, so dE/d ln V is −2.82 eV and dE/dP is 42.6 meV per GPa.", "The gap stays direct, so the least direct gap has nearly the same slope."]}, "run_times": {"this_property": ["r²SCAN relaxation in a fixed cell, 7 runs (10 atoms, 243 k-points): from 8 s (2 steps) to 15 s (3 steps) on 16 vCPUs (AMD EPYC), summing to 78 s.", "r²SCAN single point with band energies, 3 runs (10 atoms, 49 k-points, bands at 26 k-points): 14 to 15 s each on 4 vCPUs (AMD EPYC), summing to 43 s.", "Together these used 24 vCPU-minutes."]}}